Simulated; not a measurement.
{"formula": "WO3", "space_group": "Pbcn", "property": "Raman spectrum", "method": {"name": "harmonic modes at Γ, from force constants, Born charges and Raman tensors by perturbation theory in r²SCAN, with Placzek's formula for a powder's areas at 532 nm and 300 K, off resonance", "program": "The DFT code, with our own scripts for the modes, their symmetries and their areas", "known_error": "In our tests on 40 insulators, half of 110 measured Raman lines were met within 1.4%, and nine in ten within 7%; the line of largest area was the one that is measured strongest in 8 of 10 crystals (whose spectra we took from memory), and no efficiency was set against a measured one."}, "notes": ["Strongest means of largest area. Widths aren't calculated, and a narrow line may stand taller.", "Only a few kinds of bond are examined in naming a mode's motion, so it may also stretch others.", "Wavevectors q are in the reciprocal axes of the conventional cell.", "The values leave out spin–orbit coupling.", "The remaining notes are on the crystal's structure and ground state.", "A measured crystal that otherwise matches it is reported with a distortion to a lower symmetry, which the calculated one lacks.", "The gap in r²SCAN is typically 20 to 30% too narrow, by our tests."], "caution": "Some of these results are doubtful; see the notes after them.", "structure": {"cell": {"a": 7.338, "b": 7.769, "c": 7.58}, "sites": [["W", "8d", 0.2482, 0.2181, 0.0279], ["O", "8d", 0.0004, 0.2206, 0.9655], ["O", "8d", 0.2144, 0.2424, 0.2594], ["O", "8d", 0.2181, 0.4948, 0.0122]], "relaxed_in": "r²SCAN", "starting_structure": "a calculated one from the Materials Project"}, "values": {"lines_allowed_by_symmetry": 48, "strongest_line_cm-1": 799, "strongest_line_percent_of_area": 42, "strongest_line_efficiency_1e-9_per_cm_per_sr": 4700, "total_efficiency_1e-9_per_cm_per_sr": 11000, "lines": [{"frequency_cm-1": 11, "symmetry": "B1g", "area_percent_of_strongest": null, "kinetic_energy_and_motion": "O 92%"}, {"frequency_cm-1": 38, "symmetry": "B3g", "area_percent_of_strongest": null, "kinetic_energy_and_motion": "W 98%"}, {"frequency_cm-1": 41, "symmetry": "Ag", "area_percent_of_strongest": null, "kinetic_energy_and_motion": "W 98%"}, {"frequency_cm-1": 67, "symmetry": "Ag", "area_percent_of_strongest": 21, "kinetic_energy_and_motion": "O 56%, W 44%"}, {"frequency_cm-1": 72, "symmetry": "B1g", "area_percent_of_strongest": "<1", "kinetic_energy_and_motion": "W 79%, O 21%"}, {"frequency_cm-1": 83, "symmetry": "B3g", "area_percent_of_strongest": "<1", "kinetic_energy_and_motion": "W 81%, O 19%"}, {"frequency_cm-1": 87, "symmetry": "Ag", "area_percent_of_strongest": 13, "kinetic_energy_and_motion": "W 54%, O 46%"}, {"frequency_cm-1": 107, "symmetry": "B3g", "area_percent_of_strongest": "<1", "kinetic_energy_and_motion": "O 96%"}, {"frequency_cm-1": 133, "symmetry": "Ag", "area_percent_of_strongest": 8, "kinetic_energy_and_motion": "W 74%, O 26%"}, {"frequency_cm-1": 170, "symmetry": "Ag", "area_percent_of_strongest": 1, "kinetic_energy_and_motion": "O 91%"}, {"frequency_cm-1": 173, "symmetry": "B3g", "area_percent_of_strongest": "<1", "kinetic_energy_and_motion": "O 69%, W 31%"}, {"frequency_cm-1": 173, "symmetry": "B2g", "area_percent_of_strongest": "<1", "kinetic_energy_and_motion": "W 78%, O 22%"}, {"frequency_cm-1": 194, "symmetry": "B1g", "area_percent_of_strongest": "<1", "kinetic_energy_and_motion": "W 81%, O 19%"}, {"frequency_cm-1": 199, "symmetry": "B2g", "area_percent_of_strongest": "<1", "kinetic_energy_and_motion": "W 66%, O 34%"}, {"frequency_cm-1": 215, "symmetry": "B2g", "area_percent_of_strongest": "<1", "kinetic_energy_and_motion": "W 61%, O 39%"}, {"frequency_cm-1": 222, "symmetry": "B1g", "area_percent_of_strongest": "<1", "kinetic_energy_and_motion": "W 58%, O 42%"}, {"frequency_cm-1": 243, "symmetry": "B3g", "area_percent_of_strongest": "<1", "kinetic_energy_and_motion": "O 70%, W 30%"}, {"frequency_cm-1": 260, "symmetry": "B2g", "area_percent_of_strongest": "<1", "kinetic_energy_and_motion": "O 88%"}, {"frequency_cm-1": 269, "symmetry": "Ag", "area_percent_of_strongest": 18, "kinetic_energy_and_motion": "O 92%"}, {"frequency_cm-1": 274, "symmetry": "B1g", "area_percent_of_strongest": "<1", "kinetic_energy_and_motion": "O 90%"}, {"frequency_cm-1": 297, "symmetry": "B3g", "area_percent_of_strongest": "<1", "kinetic_energy_and_motion": "O 85%, W 15%"}, {"frequency_cm-1": 309, "symmetry": "B2g", "area_percent_of_strongest": "<1", "kinetic_energy_and_motion": "O 99%"}, {"frequency_cm-1": 318, "symmetry": "B2g", "area_percent_of_strongest": 2, "kinetic_energy_and_motion": "O 93%"}, {"frequency_cm-1": 330, "symmetry": "Ag", "area_percent_of_strongest": 4, "kinetic_energy_and_motion": "O 96%"}, {"frequency_cm-1": 333, "symmetry": "B1g", "area_percent_of_strongest": "<1", "kinetic_energy_and_motion": "O 92%"}, {"frequency_cm-1": 344, "symmetry": "B3g", "area_percent_of_strongest": "<1", "kinetic_energy_and_motion": "O 97%"}, {"frequency_cm-1": 351, "symmetry": "B1g", "area_percent_of_strongest": "<1", "kinetic_energy_and_motion": "O 96%"}, {"frequency_cm-1": 361, "symmetry": "B2g", "area_percent_of_strongest": "<1", "kinetic_energy_and_motion": "O 90%"}, {"frequency_cm-1": 365, "symmetry": "B3g", "area_percent_of_strongest": 1, "kinetic_energy_and_motion": "O 71%, W 29%"}, {"frequency_cm-1": 371, "symmetry": "B2g", "area_percent_of_strongest": "<1", "kinetic_energy_and_motion": "O 88%"}, {"frequency_cm-1": 402, "symmetry": "B1g", "area_percent_of_strongest": 1, "kinetic_energy_and_motion": "O 60%, W 40%"}, {"frequency_cm-1": 424, "symmetry": "B1g", "area_percent_of_strongest": "<1", "kinetic_energy_and_motion": "O 99%"}, {"frequency_cm-1": 438, "symmetry": "B3g", "area_percent_of_strongest": "<1", "kinetic_energy_and_motion": "O 100%"}, {"frequency_cm-1": 441, "symmetry": "B2g", "area_percent_of_strongest": "<1", "kinetic_energy_and_motion": "O 64%, W 36%"}, {"frequency_cm-1": 441, "symmetry": "Ag", "area_percent_of_strongest": "<1", "kinetic_energy_and_motion": "O 100%"}, {"frequency_cm-1": 455, "symmetry": "Ag", "area_percent_of_strongest": "<1", "kinetic_energy_and_motion": "O 100%"}, {"frequency_cm-1": 545, "symmetry": "Ag", "area_percent_of_strongest": 4, "kinetic_energy_and_motion": "O 100%; stretches W–O"}, {"frequency_cm-1": 577, "symmetry": "B3g", "area_percent_of_strongest": "<1", "kinetic_energy_and_motion": "O 100%; stretches W–O"}, {"frequency_cm-1": 695, "symmetry": "Ag", "area_percent_of_strongest": 56, "kinetic_energy_and_motion": "O 96%; stretches W–O"}, {"frequency_cm-1": 712, "symmetry": "B1g", "area_percent_of_strongest": "<1", "kinetic_energy_and_motion": "O 97%; stretches W–O"}, {"frequency_cm-1": 732, "symmetry": "B2g", "area_percent_of_strongest": "<1", "kinetic_energy_and_motion": "O 93%; stretches W–O"}, {"frequency_cm-1": 786, "symmetry": "B3g", "area_percent_of_strongest": "<1", "kinetic_energy_and_motion": "O 95%; stretches W–O"}, {"frequency_cm-1": 799, "symmetry": "Ag", "area_percent_of_strongest": 100, "kinetic_energy_and_motion": "O 96%; stretches W–O"}, {"frequency_cm-1": 812, "symmetry": "B1g", "area_percent_of_strongest": "<1", "kinetic_energy_and_motion": "O 93%; stretches W–O"}, {"frequency_cm-1": 868, "symmetry": "B2g", "area_percent_of_strongest": "<1", "kinetic_energy_and_motion": "O 90%; stretches W–O"}, {"frequency_cm-1": 1013, "symmetry": "B3g", "area_percent_of_strongest": "<1", "kinetic_energy_and_motion": "O 97%; stretches W–O"}, {"frequency_cm-1": 1045, "symmetry": "B1g", "area_percent_of_strongest": "<1", "kinetic_energy_and_motion": "O 98%; stretches W–O"}, {"frequency_cm-1": 1077, "symmetry": "B2g", "area_percent_of_strongest": "<1", "kinetic_energy_and_motion": "O 99%; stretches W–O"}], "optical_modes_by_where_symmetry_allows_them": {"Raman": "12Ag + 12B1g + 12B2g + 12B3g", "infrared": "11B1u + 11B2u + 11B3u", "neither Raman nor infrared": "12Au"}, "mean_electronic_permittivity": 5.3}, "measured": ["Measured on WO3 (P21/c): electronic permittivity 5 (300 K)."], "ground_state": {"method": "r²SCAN", "program": "dft", "energy_above_hull_meV_per_atom": 0, "magnetic_order": "none"}, "notes_on_the_results": {"notes": ["Its lines under 50 cm⁻¹ aren't counted among the strongest, in the shares or in the efficiencies. They lie close to the laser's own line, and their areas go nearly as the inverse square of an unsure frequency. As calculated, and in percent of the strongest line above 50 cm⁻¹, those areas are 4 at 11, under 1 at 38 and 23 at 41 cm⁻¹.", "In the vibration at 799 cm⁻¹, with the largest move of an atom taken as 0.1 Å, the first-order changes of length include −0.05 to +0.11 Å for W–O (1.76 to 2.08 Å long, and changing most at 1.76).", "With a least direct gap of only 2.01 eV in r²SCAN, the Raman strengths are rough, and in our test a gap of 1.2 eV gave ZnO the wrong strongest line. They grow fast as a gap narrows, so any error in the gap shows in them, and a laser of 2.33 eV that is near the real gap, or above it, gives other strengths, by resonance.", "The lowest frequency is too near zero to tell whether the crystal would distort, since for such a vibration a real one under 30 cm⁻¹ can't be told from an imaginary one.", "An imaginary mode, Au at 23i cm⁻¹, isn't Raman-active, and so isn't among the lines.", "Its harmonic spectrum, by frozen waves, has a mode of 24i cm⁻¹ at q = (1/2, 0, 0), so the crystal may distort at 0 K, and all of this is for the undistorted structure."]}, "run_times": {"this_property": ["r²SCAN DFPT Γ-point phonons, permittivity and Born charges with their ground state (32 atoms, 36 k-points, further k-points of its own for the field's response): 3.5 min on 16 vCPUs (AMD EPYC).", "r²SCAN DFPT Γ-point phonons with their ground state (32 atoms, 128 k-points): 3.9 min on 16 vCPUs (AMD EPYC).", "r²SCAN DFPT Raman tensors and χ⁽²⁾ with their ground state (32 atoms, 3×3×3 k-mesh, 5×5×5 k-mesh for the density and further k-points of its own for the field's response): 7.2 min on 16 vCPUs (AMD EPYC).", "Together these used 3.9 vCPU-hours."]}}